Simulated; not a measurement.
{"layers_of": "H", "formula": "H", "series": "Only the coverage changes.", "face": "Mo(111)", "about": "Part of a network of reactions for the thermal atomic layer deposition of Mo on itself. The slab was cut from the crystal at rev-vdW-DF2's lattice (a = 3.149 Å), and is 9.7 Å thick, with its lowest 50% of atoms held. In rev-vdW-DF2 its surface energy is 8% above that of the lowest face that was tried, (110). In rev-vdW-DF2's tests of this slab with Cl, CO and an adatom, a finer k-mesh than the energies' moved an energy of adsorption by up to 0.03 eV (1.5%), a wider cell (where the site was the same) by 0.010 eV (0.6%), and more held layers by 0.06 eV (3.7%), where the percentages are of those energies' mean size.", "method": "Plane-wave PAW DFT in our DFT code. rev-vdW-DF2 made the structures and vibrations, from starts that learned potentials proposed, and r²SCAN+rVV10, optB88-vdW and RPBE are single points on those structures. optB88-vdW is close kin to rev-vdW-DF2, so their agreement shows little. RPBE has no dispersion, so it binds large fragments too weakly, to the slab and to each other. A star marks what is adsorbed. Energies are electronic, with no zero-point energy unless they say so. PET-MAD ran with D3 dispersion. The slab is Mo84, with its lowest 42 atoms held, in a cell of 1.20 nm² by 25 Å, with a dipole correction. Its k-mesh is 2×2 shifted for structures and 3×3 shifted for energies, which are extrapolated from a Gaussian smearing of 0.2 eV. Each energy had a search for lower electronic states. rev-vdW-DF2's also tested for a magnet, and the other methods have spin only where it found one. Each layer is the lowest that was found with every copy whole and touching the slab, and with no atom of the slab over about 1.8 Å from its site. It has to repeat with the cell, so an order that doesn't fit is missed. Copies may not come within bonding distance, of about 1.25 single bonds, except by metal, Si or B atoms, or as bare P. Nothing here tests a layer against breaking up, or against a compound of the film.", "known_errors": ["Against 9 binding energies of H, O and small molecules on Ru, Rh and Ir, derived from measurements, the mean absolute error was 0.33 eV (29% of the mean size) in rev-vdW-DF2, 0.49 (43%) in r²SCAN+rVV10, 0.33 (29%) in optB88-vdW and 0.29 (25%) in RPBE. In rev-vdW-DF2, all of them were too strong. RPBE's error is mostly that of NH₃ and two alkanes, which it binds too weakly or not at all. In rev-vdW-DF2, 7 differences between them of over 0.2 eV (0.61 on average) were 25% off, and 100% had the right sign. So rev-vdW-DF2 missed our pass mark (0.2 eV and 25%, with differences under 50% off and 85% right in sign). Trends between faces are barely tested. No measured case had a halogen, a precursor or a large ligand, or was on Mo or a compound.", "Against the 7 densest layers seen in vacuum on Ru and Rh, the mean absolute error was 0.10 of a layer (17% of the mean size) in rev-vdW-DF2, 0.14 (23%) in r²SCAN+rVV10, 0.10 (17%) in optB88-vdW and 0.08 (14%) in RPBE. Ours end where one more molecule binds by under 30 kT, partly at assumed temperatures, and Cl's and Br's were 56% and 31% too dense in rev-vdW-DF2, though slow sticking may limit the measured ones. Against 2 measured falls of binding with coverage on Ru, the mean absolute error was 0.18 eV (41% of the mean size) in rev-vdW-DF2, 0.15 (34%) in r²SCAN+rVV10, 0.18 (40%) in optB88-vdW and 0.07 (16%) in RPBE. So rev-vdW-DF2 met our pass mark (20% in the layers, and 0.2 eV and 50% in the falls). No measured case was of a large ligand, or on Mo or a compound.", "For 42 random fragments and faces, a search twice as long from another seed differed by 0.010 eV a copy on average over 216 counts (4% of their mean change with coverage), and 0.24 at worst, where no atom of the slab had moved by over 0.8 Å. Where one had, it was 0.037 eV a copy on average over 69 counts (11% of their mean change with coverage), and 0.23 at worst.", "In 54 random cases with no spin in the narrower cells, VASP's r²SCAN+rVV10 gave the changes in a copy's mean energy with coverage within 0.011 eV of this program's on average (2.4% of their mean size), and 0.05 eV at worst."], "search": "At each count the learned potential PET-MAD began 64 to 80 relaxations, of ordered and random arrangements and of changes to the lowest. Another learned potential also ranked the lowest, with short anneals. DFT relaxed up to 4 of each count, and a lower one may exist.", "reaction": "½ H2(g) → H*", "how_to_read": "A further copy's energy is the mean for those added since the row before. Structures have z from the clean slab's highest atom. Only the last listed copy vibrates, with everything else still, and it needn't be a typical one.", "clean_face_in_rev-vdW-DF2": {"sides_Å": [[11.78, 0.0], [-5.89, 10.2]], "repeats_of_its_smallest_cell": 7, "work_function_eV": 4.27, "highest_atoms_Å": "Mo 2.52 6.31 -1.44; Mo 5.88 3.40 -1.44; Mo 9.25 0.48 -1.44; Mo -1.69 4.86 -1.44; Mo 1.68 1.94 -1.44; Mo -0.85 9.23 -1.44; Mo 6.72 7.77 -1.44; Mo -0.01 6.80 -0.72; Mo 3.36 3.88 -0.72; Mo 6.73 0.97 -0.72; Mo 7.57 5.34 -0.72; Mo -0.85 2.43 -0.72; Mo -3.37 9.71 -0.72; Mo 4.20 8.26 -0.72; Mo 1.67 8.74 0.00; Mo 5.04 5.83 0.00; Mo 8.41 2.91 0.00; Mo -2.53 7.28 0.00; Mo 0.83 4.37 0.00; Mo 4.20 1.45 0.00; Mo -0.01 0.00 0.00"}, "layers": [{"copies": 1, "per_nm²": 0.8, "each_further_copy_eV": {"rev-vdW-DF2": -0.56, "r²SCAN+rVV10": -0.68, "optB88-vdW": -0.55, "RPBE": -0.47, "range": "0.21 eV, 37% of their mean size (0.13 eV without RPBE)", "signs": "agree"}, "in_rev-vdW-DF2": {"copies_by_their_bonds": {"H to 2 Mo": 1}, "bonds_to_the_slab_Å": {"H–Mo": "1.87 to 1.96"}, "mean_bader_charge_e": -0.44, "work_function_eV": 4.28, "largest_move_of_a_slab_atom_Å": 0.06, "the_last_copy's_wavenumbers_cm-1": "281 976 1316", "structure_Å": "H 6.75 5.53 1.01"}}, {"copies": 3, "per_nm²": 2.5, "each_further_copy_eV": {"rev-vdW-DF2": -0.6, "r²SCAN+rVV10": -0.73, "optB88-vdW": -0.58, "RPBE": -0.5, "range": "0.23 eV, 38% of their mean size (0.15 eV without RPBE)", "signs": "agree"}, "mean_of_all_copies_eV": {"rev-vdW-DF2": -0.59, "r²SCAN+rVV10": -0.71, "optB88-vdW": -0.57, "RPBE": -0.49}, "in_rev-vdW-DF2": {"copies_by_their_bonds": {"H to 2 Mo": 3}, "bonds_to_the_slab_Å": {"H–Mo": "1.88 to 1.96"}, "to_the_nearest_other_copy_Å": "3.94 to 3.96", "mean_bader_charge_e": -0.44, "work_function_eV": 4.3, "largest_move_of_a_slab_atom_Å": 0.1, "the_last_copy's_wavenumbers_cm-1": "275 989 1298", "structure_Å": "H -3.98 4.55 1.02; H 3.38 8.42 1.02; H 3.87 4.50 1.03"}}, {"copies": 7, "per_nm²": 5.8, "each_further_copy_eV": {"rev-vdW-DF2": -0.62, "r²SCAN+rVV10": -0.75, "optB88-vdW": -0.6, "RPBE": -0.53, "range": "0.22 eV, 35% of their mean size (0.15 eV without RPBE)", "signs": "agree"}, "mean_of_all_copies_eV": {"rev-vdW-DF2": -0.6, "r²SCAN+rVV10": -0.73, "optB88-vdW": -0.59, "RPBE": -0.51}, "in_rev-vdW-DF2": {"copies_by_their_bonds": {"H to 2 Mo": 7}, "bonds_to_the_slab_Å": {"H–Mo": "1.88 to 1.95"}, "to_the_nearest_other_copy_Å": "4.45", "mean_bader_charge_e": -0.43, "work_function_eV": 4.37, "largest_move_of_a_slab_atom_Å": 0.1, "the_last_copy's_wavenumbers_cm-1": "298 988 1309", "structure_Å": "H 8.10 5.95 1.04; H 3.88 4.50 1.04; H -0.32 3.04 1.04; H 7.25 1.58 1.04; H 3.05 0.12 1.04; H 4.73 8.87 1.04; H 0.52 7.41 1.04"}}, {"copies": 10, "per_nm²": 8.3, "each_further_copy_eV": {"rev-vdW-DF2": -0.5, "r²SCAN+rVV10": -0.57, "optB88-vdW": -0.45, "RPBE": -0.33, "range": "0.24 eV, 52% of their mean size (0.12 eV without RPBE)", "signs": "agree"}, "mean_of_all_copies_eV": {"rev-vdW-DF2": -0.57, "r²SCAN+rVV10": -0.68, "optB88-vdW": -0.55, "RPBE": -0.46}, "in_rev-vdW-DF2": {"copies_by_their_bonds": {"H to 2 Mo": 7, "H to 3 Mo": 3}, "bonds_to_the_slab_Å": {"H–Mo": "1.87 to 2.07"}, "to_the_nearest_other_copy_Å": "2.66 to 3.06", "mean_bader_charge_e": -0.43, "work_function_eV": 4.31, "largest_move_of_a_slab_atom_Å": 0.11, "the_last_copy_is_bonded": "H to 2 Mo", "the_last_copy's_wavenumbers_cm-1": "332 999 1298", "structure_Å": "H -0.81 7.27 0.99; H 7.25 6.98 0.23; H 7.25 0.25 0.98; H -0.16 2.97 1.03; H 4.89 8.78 1.02; H 3.76 4.63 1.01; H 7.44 4.37 0.96; H 9.65 1.35 0.22; H 1.68 6.73 0.24; H 7.56 9.68 1.00"}}, {"copies": 14, "per_nm²": 11.6, "each_further_copy_eV": {"rev-vdW-DF2": -0.47, "r²SCAN+rVV10": -0.55, "optB88-vdW": -0.42, "RPBE": -0.31, "range": "0.24 eV, 55% of their mean size (0.13 eV without RPBE)", "signs": "agree"}, "mean_of_all_copies_eV": {"rev-vdW-DF2": -0.54, "r²SCAN+rVV10": -0.65, "optB88-vdW": -0.51, "RPBE": -0.41}, "in_rev-vdW-DF2": {"copies_by_their_bonds": {"H to 2 Mo": 8, "H to 3 Mo": 6}, "bonds_to_the_slab_Å": {"H–Mo": "1.87 to 2.10"}, "to_the_nearest_other_copy_Å": "2.25 to 2.99", "mean_bader_charge_e": -0.42, "work_function_eV": 4.35, "largest_move_of_a_slab_atom_Å": 0.18, "the_last_copy_is_bonded": "H to 2 Mo", "the_last_copy's_wavenumbers_cm-1": "389 1112 1300", "structure_Å": "H 4.09 3.12 0.97; H -1.70 9.65 0.26; H 2.27 1.15 0.29; H 11.02 1.52 1.02; H 2.57 4.76 0.87; H 6.23 4.31 0.25; H -1.05 6.52 0.94; H -3.38 5.76 0.99; H -1.09 4.06 0.27; H -4.28 8.31 0.26; H 1.14 7.07 0.85; H 4.12 7.37 0.96; H 8.29 0.34 0.29; H 0.06 11.77 0.95"}}, {"copies": 17, "per_nm²": 14.1, "each_further_copy_eV": {"rev-vdW-DF2": -0.37, "r²SCAN+rVV10": -0.45, "optB88-vdW": -0.33, "RPBE": -0.22, "range": "0.23 eV, 67% of their mean size (0.12 eV without RPBE)", "signs": "agree"}, "mean_of_all_copies_eV": {"rev-vdW-DF2": -0.51, "r²SCAN+rVV10": -0.61, "optB88-vdW": -0.48, "RPBE": -0.38}, "in_rev-vdW-DF2": {"copies_by_their_bonds": {"H to 2 Mo": 10, "H to 3 Mo": 7}, "bonds_to_the_slab_Å": {"H–Mo": "1.85 to 2.10"}, "to_the_nearest_other_copy_Å": "2.09 to 2.64", "mean_bader_charge_e": -0.4, "work_function_eV": 4.45, "largest_move_of_a_slab_atom_Å": 0.21, "the_last_copy_is_bonded": "H to 3 Mo", "the_last_copy's_wavenumbers_cm-1": "642 867 1228", "structure_Å": "H -3.26 5.77 0.97; H 6.56 4.81 0.90; H -1.04 6.31 0.87; H 1.74 0.97 0.29; H -4.13 8.31 0.30; H 8.38 0.37 0.20; H -0.71 1.58 1.02; H 0.42 10.06 0.86; H 2.37 3.86 1.04; H 4.42 9.31 0.91; H -1.65 3.90 0.20; H 5.73 7.48 0.23; H 6.75 2.22 0.82; H 4.56 3.98 0.82; H 3.38 6.77 0.25; H 0.90 7.30 0.97; H -1.81 9.08 0.26"}}, {"copies": 21, "per_nm²": 17.5, "each_further_copy_eV": {"rev-vdW-DF2": -0.22, "r²SCAN+rVV10": -0.28, "optB88-vdW": -0.17, "RPBE": -0.07, "range": "0.21 eV, 114% of their mean size (0.11 eV without RPBE)", "signs": "agree"}, "mean_of_all_copies_eV": {"rev-vdW-DF2": -0.46, "r²SCAN+rVV10": -0.55, "optB88-vdW": -0.42, "RPBE": -0.32}, "in_rev-vdW-DF2": {"copies_by_their_bonds": {"H to 2 Mo": 13, "H to 3 Mo": 8}, "bonds_to_the_slab_Å": {"H–Mo": "1.82 to 2.09"}, "to_the_nearest_other_copy_Å": "1.99 to 2.56", "mean_bader_charge_e": -0.38, "work_function_eV": 4.57, "largest_move_of_a_slab_atom_Å": 0.27, "the_last_copy_is_bonded": "H to 2 Mo", "the_last_copy's_wavenumbers_cm-1": "443 1154 1463", "structure_Å": "H 8.38 0.95 0.25; H 8.51 4.68 0.89; H 1.10 6.22 0.79; H -2.61 9.07 0.95; H 0.80 2.53 0.25; H 4.15 3.15 1.02; H 4.98 7.46 1.05; H -0.82 7.48 0.98; H 6.00 1.80 0.86; H -1.63 3.21 0.95; H 6.88 6.29 0.85; H 4.41 9.42 1.00; H 2.31 1.11 0.27; H 3.29 5.66 0.14; H 6.24 4.19 0.17; H -4.73 8.66 0.16; H -0.07 9.74 0.20; H 2.35 3.98 1.09; H -0.93 5.28 0.15; H 3.01 7.86 0.96; H 10.80 1.31 0.97"}}, {"copies": 28, "per_nm²": 23.3, "each_further_copy_eV": {"rev-vdW-DF2": 0.04, "r²SCAN+rVV10": 0.02, "optB88-vdW": 0.07, "RPBE": 0.19, "range": "0.17 eV, of values near zero (0.05 eV without RPBE)", "signs": "too near zero to tell"}, "mean_of_all_copies_eV": {"rev-vdW-DF2": -0.33, "r²SCAN+rVV10": -0.41, "optB88-vdW": -0.3, "RPBE": -0.19}, "in_rev-vdW-DF2": {"copies_by_their_bonds": {"H to 2 Mo": 14, "H to 3 Mo": 10, "H to 1 Mo": 4}, "bonds_to_the_slab_Å": {"H–Mo": "1.74 to 2.07"}, "to_the_nearest_other_copy_Å": "1.87 to 2.23", "mean_bader_charge_e": -0.33, "work_function_eV": 5.55, "largest_move_of_a_slab_atom_Å": 0.29, "the_last_copy_is_bonded": "H to 2 Mo", "the_last_copy's_wavenumbers_cm-1": "605 1110 1358", "structure_Å": "H 0.33 5.75 1.12; H 2.76 2.84 0.75; H 0.73 7.59 1.13; H 5.10 5.71 1.97; H 5.03 7.49 0.96; H -0.08 3.08 1.04; H 6.23 4.25 0.19; H -1.52 5.81 0.16; H -1.80 3.88 0.15; H 4.04 9.42 0.81; H 3.13 0.32 1.14; H -1.01 8.24 0.18; H 1.42 1.02 0.13; H 7.35 6.62 0.78; H -2.00 7.04 1.79; H 10.62 1.37 0.97; H 5.23 0.01 0.10; H -4.94 8.72 0.09; H 0.42 -0.15 1.79; H 8.22 4.62 1.01; H 9.01 2.74 1.76; H 8.51 1.04 0.13; H -3.27 8.72 1.14; H 6.67 2.20 0.86; H 2.50 5.34 0.22; H 4.42 4.29 0.94; H 2.89 7.24 0.24; H 1.00 10.18 1.06"}}], "denser_layers": "The search stopped at our limit of 24 copies a nm². The last rows may lie past any real saturation.", "lower_structures": ["In rev-vdW-DF2, with 28 in the cell, a start in which two copies came within bonding distance ended 0.44 eV a cell lower, so that layer is at best metastable."], "whether_the_methods_agree_on_further_copies": {"margin_eV": 0.05, "on_each_member's_sign": {"agree": 7, "disagree": 0, "too_close_to_tell": 1}, "on_each_pair's_order": {"agree": 25, "disagree": 0, "too_close_to_tell": 3}}, "run_times": ["a search for a fragment's layers with the learned potential PET-MAD (112 atoms): 1,326 s on 16 vCPUs (AMD EPYC).", "anneals by molecular dynamics, and relaxations with a learned potential, and not DFT, 8 runs (85 to 112 atoms): 83 to 236 s each on one shared H100.", "relaxations with a learned potential, and not DFT, 8 runs (85 to 112 atoms): 1 to 2 s each on one shared H100.", "rev-vdW-DF2 relaxation of a slab in our DFT code, 33 runs (84 to 112 atoms): 68 to 562 s each on 16 vCPUs (AMD EPYC, Intel Xeon).", "rev-vdW-DF2 single point on a slab in our DFT code, with a search for lower electronic states, 10 runs (84 to 112 atoms): 55 to 1,161 s each on 16 vCPUs (AMD EPYC, Intel Xeon).", "r²SCAN+rVV10 single point on a slab in our DFT code, with a search for lower electronic states, 9 runs (84 to 112 atoms): 183 to 690 s each on 16 vCPUs (AMD EPYC, Intel Xeon).", "optB88-vdW single point on a slab in our DFT code, with a search for lower electronic states, 9 runs (84 to 112 atoms): 74 to 327 s each on 16 vCPUs (AMD EPYC, Intel Xeon).", "RPBE single point on a slab in our DFT code, with a search for lower electronic states, 9 runs (84 to 112 atoms): 64 to 168 s each on 16 vCPUs (AMD EPYC, Intel Xeon).", "rev-vdW-DF2 force constants of an adsorbate by finite differences in our DFT code, 8 runs (85 to 112 atoms): 103 to 539 s each on 16 vCPUs (AMD EPYC, Intel Xeon)."]}